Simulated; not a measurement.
{"formula": "Rb6Pd2O5", "space_group": "Cm", "property": "band gap", "method": {"name": "HSE06, without phonons or spin–orbit coupling, but for the values that name the coupling", "program": "dft", "known_error": "We have no test on such crystals, and in our tests on nine compounds of Pd, Pt or Ir without moments, none an oxide, fluoride or chloride, HSE06 missed the measured gap by 0.3 eV on average, either way."}, "notes": ["Coordinates of k are in the reciprocal axes of the conventional cell."], "values": {"band_gap_eV": 1.65, "gap_type": "direct", "valence_top_at": "Γ", "conduction_bottom_at": "Γ", "least_direct_gap_eV": 1.65, "band_gap_with_spin_orbit_eV": 1.58}, "structure": {"cell": {"a": 7.13, "b": 11.944, "c": 6.957, "beta": 90.43}, "sites": [["Rb", "2a", 0, 0, 0], ["Rb", "2a", 0.3241, 0, 0.6001], ["Rb", "4b", 0.1437, 0.2612, 0.3304], ["Rb", "4b", 0.1778, 0.2882, 0.8337], ["Pd", "2a", 0.4555, 0, 0.123], ["Pd", "2a", 0.8639, 0, 0.5032], ["O", "2a", 0.681, 0, 0.2916], ["O", "4b", 0.3815, 0.1586, 0.0759], ["O", "4b", 0.4951, 0.3748, 0.633]], "relaxed_in": "r²SCAN", "starting_structure": "a calculated one from the Open Quantum Materials Database"}, "ground_state": {"method": "r²SCAN", "program": "dft", "energy_above_hull_meV_per_atom": 123, "band_gap_eV": 0.75, "magnetic_order": "none"}, "notes_on_the_results": {"notes": ["The valence bands are as high at the zone-boundary point k = (0, 1, 0), to within 0.01 eV.", "The gap with spin–orbit coupling is HSE06's, less the 0.07 eV that the coupling takes from the gap in r²SCAN on this structure."]}, "run_times": {"this_property": ["HSE06 single point with band energies (13 atoms, 63 k-points, bands at 6 k-points): 71 s on 16 vCPUs (Intel Xeon).", "r²SCAN+SOC single point with band energies (13 atoms, 60 k-points, with a search for the band edges over many further k-points): 51 s on 16 vCPUs (Intel Xeon).", "Together these used 33 vCPU-minutes.", "Of these, the runs added for a study of the band edges with spin–orbit coupling (methods run: r²SCAN+SOC) used 14 vCPU-minutes.", "A calculation may also rest on runs that weren't added for it."]}}